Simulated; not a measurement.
{"formula": "ZnAuF6", "space_group": "R-3", "property": "Bader charges", "method": {"name": "r²SCAN, with Bader's analysis of the density", "program": "our DFT code", "known_error": "In our tests on over 100 crystals, our DFT code's and VASP's mean charges of an element differed by 0.01 e in the median, and by about 0.3 e at most, in perchlorates, where our DFT code's match a calculation with all the electrons."}, "notes": ["Sites are numbered by element in the order of the structure's list, and are given only where an element's atoms differ by 0.05 e or more.", "A range is over the atoms of one site, which the magnetic order or its distortion makes unlike.", "A Bader charge is not an oxidation state: in a salt it's usually smaller, and in an alloy it also counts how the atoms share the space.", "Our own script averages the atoms' charges, and gives any maximum of the density on a bond between two like atoms of a non-metal or metalloid to those atoms.", "The values leave out spin–orbit coupling.", "The remaining notes are on the crystal's structure and ground state.", "r²SCAN can choose the wrong magnetic order, or give one to a crystal that really has none."], "caution": "The crystal's structure or ground state is in some doubt; see the notes after the results.", "values": {"mean_charges_e": {"Zn": 1.58, "Au": 1.93, "F": -0.59}, "charges_of_unlike_sites_e": {"F": {"from": -0.62, "to": -0.57}}, "mean_basin_volumes_Å3": {"Zn": 8.4, "Au": 13.1, "F": 13.6}}, "structure": {"cell": {"a": 5.042, "c": 14.088}, "sites": [["Zn", "3a", 0, 0, 0], ["Au", "3b", 0, 0, 0.5], ["F", "18f", -0.0009, 0.3504, 0.7495]], "relaxed_in": "r²SCAN", "starting_structure": "a calculated one from the Alexandria database"}, "ground_state": {"method": "r²SCAN", "program": "our DFT code", "energy_above_hull_meV_per_atom": 48, "magnetic_order": "antiferromagnetic"}, "notes_on_the_results": {"notes": ["The remaining notes are on the crystal's structure and ground state.", "In its magnetic order, a distortion strains the crystal by up to 2.6% and shifts atoms by up to 0.10 Å, which is averaged out in the structure that is given.", "Without a U, the gap in r²SCAN of a compound with moments on an open d shell can be several times too narrow."]}, "run_times": {"this_property": ["Our DFT code, r²SCAN single point with Bader charges (16 atoms, 210 k-points, spin-polarised): 27 s on 16 vCPUs (AMD EPYC)."]}}